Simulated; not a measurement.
{"formula": "CaMg5Se6", "space_group": "C2/m", "property": "Seebeck coefficient against doping and temperature", "of": {"carriers": "electrons"}, "method": {"name": "Boltzmann equation at a constant relaxation time, on HSE06's bands with spin–orbit coupling, as our own script fitted them to its levels and r²SCAN's", "program": "The DFT code and BoltzTraP2 26.3.1", "known_error": "In our only tests with gaps over 1 eV in r²SCAN, on three oxides and TiCoSb, whose gaps reach 2.2 eV, it fell short of all 14 measured coefficients, typically by a third."}, "notes": ["BoltzTraP2 interpolated the bands from 360 k-points that symmetry leaves distinct, and misses further points near the edges by about 2 meV.", "Each mass is that of one parabolic band with as many electrons and the same conductivity or Seebeck coefficient.", "The values without an axis are for grains of all orientations side by side. In so low a symmetry the axes are the conductivity's principal ones, which are found anew at each doping and temperature.", "While one sign of carrier conducts, the coefficient depends on how the relaxation time changes with energy, and not on its length. The second set of values has scattering in proportion to the density of states, which in doped crystals missed measurements by more, nearly always falling short, and sometimes had the wrong sign.", "Doping only moves the Fermi level in the static crystal's bands, which is crude at 10²¹ per cm³. Phonon drag and polarons are left out, and whether the crystal can be so doped or so heated isn't calculated.", "The remaining notes are on the crystal's structure and ground state.", "The gap in r²SCAN is typically 20 to 30% too narrow, by our tests."], "structure": {"cell": {"a": 6.803, "b": 11.792, "c": 6.801, "beta": 109.43}, "sites": [["Ca", "2a", 0, 0, 0], ["Mg", "2d", 0, 0.5, 0.5], ["Mg", "4g", 0, 0.3321, 0], ["Mg", "4h", 0, 0.166, 0.5], ["Se", "4i", 0.259, 0, 0.7401], ["Se", "8j", 0.2409, 0.327, 0.7446]], "relaxed_in": "r²SCAN", "starting_structure": "a calculated one from the Alexandria database"}, "values": {"net_doping_per_cm3": [1e+18, 1e+19, 1e+20, 1e+21], "seebeck_coefficient_microvolt_per_K": {"300 K": [-426, -235, -92, -26], "600 K": [-531, -335, -160, -51], "900 K": [-593, -396, -210, -73]}, "seebeck_coefficient_with_scattering_by_density_of_states_microvolt_per_K": {"300 K": [-368, -180, -48, -10], "600 K": [-461, -266, -100, -19], "900 K": [-520, -323, -143, -32]}, "seebeck_coefficient_by_axis_microvolt_per_K": {"best conducting": {"300 K": [-423, -232, -89, -31], "600 K": [-527, -331, -164, -60], "900 K": [-600, -403, -219, -85]}, "second": {"300 K": [-428, -237, -94, -28], "600 K": [-536, -340, -158, -52], "900 K": [-591, -394, -208, -72]}, "third": {"300 K": [-427, -236, -93, -14], "600 K": [-531, -335, -158, -34], "900 K": [-587, -390, -201, -55]}}, "conductivity_over_relaxation_time_1e18_per_ohm_m_s": {"300 K": [0.08, 0.79, 7.5, 55], "600 K": [0.075, 0.75, 7.2, 54], "900 K": [0.07, 0.7, 6.8, 53]}, "conductivity_over_relaxation_time_by_axis_1e18_per_ohm_m_s": {"best conducting": {"300 K": [0.089, 0.89, 8.1, 68], "600 K": [0.082, 0.81, 7.8, 67], "900 K": [0.077, 0.76, 7.5, 67]}, "second": {"300 K": [0.081, 0.8, 7.8, 58], "600 K": [0.078, 0.78, 7.5, 57], "900 K": [0.074, 0.74, 7.1, 55]}, "third": {"300 K": [0.069, 0.68, 6.6, 40], "600 K": [0.066, 0.65, 6.3, 39], "900 K": [0.06, 0.6, 5.8, 37]}}, "fermi_level_above_the_conduction_band_bottom_eV": {"300 K": [-0.06, 0.01, 0.12, 0.43], "600 K": [-0.18, -0.06, 0.1, 0.42], "900 K": [-0.33, -0.15, 0.06, 0.41]}, "conductivity_mass_in_electron_masses": {"300 K": [0.35, 0.36, 0.38, 0.51], "600 K": [0.37, 0.38, 0.39, 0.52], "900 K": [0.4, 0.4, 0.42, 0.53]}, "seebeck_mass_in_electron_masses": {"300 K": [0.59, 0.6, 0.7, 0.87], "600 K": [0.67, 0.67, 0.72, 0.85], "900 K": [0.72, 0.73, 0.75, 0.84]}, "highest_power_factor_over_relaxation_time_1e10_W_per_m_K2_s": {"300 K": 6.3, "600 K": 19, "900 K": 35}, "doping_at_that_power_factor_per_cm3": {"300 K": 1e+20, "600 K": 2e+20, "900 K": 3e+20}, "seebeck_coefficient_at_that_power_factor_microvolt_per_K": {"300 K": -92, "600 K": -123, "900 K": -135}, "with_a_coefficient_of_at_least_100_microvolt_per_K": {"highest_power_factor_over_relaxation_time_1e10_W_per_m_K2_s": {"300 K": 6.3}, "doping_at_that_power_factor_per_cm3": {"300 K": 8e+19}, "seebeck_coefficient_at_that_power_factor_microvolt_per_K": {"300 K": -100}}, "gap_of_these_bands_eV": 2.89}, "ground_state": {"method": "r²SCAN", "program": "dft", "energy_above_hull_meV_per_atom": 26, "magnetic_order": "none"}, "notes_on_the_results": {"notes": ["The bands are r²SCAN's, corrected by a fit to HSE06's own levels at 39 k-points. Near the edges the fit misses a point that is left out of it by about 5 meV, on average.", "The bands have a gap of 2.89 eV, against a gap of 2.71 eV in r²SCAN with spin–orbit coupling.", "Within 0.3 eV of their bottom, the conduction bands have minima at the zone-boundary point k = (0.5, 0.5, −0.5) (2 valleys) and at the zone-boundary point k = (0, 1, 0) (one valley, 0.09 eV higher). Here k is in the reciprocal axes of the conventional cell. Valleys with a barrier of under 15 meV between them count as one.", "The highest power factor is sought among the dopings of 10¹⁷ to 10²¹ per cm³ that give the coefficient the carriers' own sign, and leave the Fermi level within 0.5 eV of the gap. At 300 K its coefficient is under 100 μV/K in size, so the carriers' own conduction of heat would leave a poor thermoelectric."]}, "run_times": {"this_property": ["r²SCAN+SOC single point with band energies, 7 runs (12 atoms, 36 k-points): from 12 s (bands at 9 k-points) to 60 s (bands at 81 k-points) on 16 vCPUs (Intel Xeon), summing to 4.4 min.", "Gaussian-process model of a hybrid's correction to the bands, 3 runs: 2 s each on 4 vCPUs (Intel Xeon), summing to 6 s.", "HSE06+SOC single point with band energies, 3 runs (12 atoms, 20 k-points, light settings): from 2.0 min (bands at 9 k-points) to 3.0 min (bands at 12 k-points) on 16 vCPUs (Intel Xeon), summing to 7.6 min.", "BoltzTraP2, band interpolation and Boltzmann transport (12 atoms, 8 bands, 360 irreducible k-points): 6 s on 4 vCPUs (Intel Xeon).", "BoltzTraP2, band interpolation and search for valleys (12 atoms, 8 bands, 360 irreducible k-points): 4 s on 4 vCPUs (Intel Xeon).", "Together these used 3.2 vCPU-hours."]}}